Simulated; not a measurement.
{"formula": "YZr2Ru", "space_group": "Immm", "property": "relaxed structure and formation energy", "method": {"name": "r²SCAN", "program": "dft", "known_error": "On alloys and other crystals with few anions or none in our tests, it missed measured formation enthalpies by 0.05 eV per atom and volumes by 1.5% on average. Its competing phases and elements may have used any of our builds. Put on one zero, their energies agreed within 0.13 meV per atom in nine of ten, but about one magnetic run in fifty ended in another state."}, "notes": ["A learned potential took the relaxation's first steps, and DFT finished it. No distortion of lower symmetry was looked for, except any that an order of spins or orbitals brings, so the crystal may be unstable against one.", "The hull is built from a list of measured and predicted phases of these elements, in the same method. Most of those were relaxed by a learned potential and then loosely by DFT, which in a few left the potential's cell as it was.", "In our tests the cohesive energies of 22 transition metals missed by 0.4 eV per atom on average, and a compound carries its elements' errors in proportion.", "The states at the Fermi level are averaged over about 0.1 eV.", "The formation energy is relative to hcp Y (ferromagnetic in r²SCAN, unlike the real metal; the moments lower that metal by about 40 meV per Y atom), ω-Zr (lower in r²SCAN than its usual form) and hcp Ru.", "Our list of phases has no other structure of this formula, so none was compared."], "values": {"formation_energy_eV_per_atom": -0.285, "energy_above_hull_meV_per_atom": 75, "cohesive_energy_eV_per_atom": 5.73, "band_gap_eV": 0.0, "states_at_fermi_level_per_eV_per_atom": 0.64, "unenhanced_sommerfeld_coefficient_mJ_per_K2_per_mol_of_atoms": 1.52, "density_g_per_cm3": 6.99, "volume_Å3_per_atom": 22.13, "magnetic_order": "none", "dimensions_of_bonding": 3, "is_polar": false, "nearest_neighbours_Å": {"Zr–Ru": 2.71, "Y–Ru": 3.06}, "neighbours": {"Y": "4 Ru at 3.06 Å, 8 Zr (4 at 3.32 and 4 at 3.45 Å) and 2 Y at 3.38 Å", "Zr": "2 Ru at 2.71 Å (77° apart), 6 Zr (4 at 3.19 and 2 at 3.38 Å) and 4 Y (2 at 3.32 and 2 at 3.45 Å)", "Ru": "4 Zr at 2.71 Å and 4 Y at 3.06 Å"}, "shortest_distances_of_other_pairs_Å": {"Ru–Ru": 3.38}, "lowest_mixture_of_other_formulas": [{"formula": "ZrRu", "space_group": "Pm-3m", "share_of_atoms": 0.5, "formation_energy_eV_per_atom": -0.72, "structure_is_from": "the Materials Project"}, {"formula": "Y", "share_of_atoms": 0.25}, {"formula": "Zr", "share_of_atoms": 0.25}], "energy_above_that_mixture_meV_per_atom": 75}, "structure": {"cell": {"a": 3.376, "b": 5.109, "c": 10.265}, "sites": [["Y", "2a", 0, 0, 0], ["Zr", "4j", 0.5, 0, 0.2935], ["Ru", "2c", 0.5, 0.5, 0]], "relaxed_in": "r²SCAN", "before_relaxation": {"source": "a calculated one from the Alexandria database", "space_group": "Immm", "cell": {"a": 3.385, "b": 5.108, "c": 10.274}, "sites": [["Y", "2a", 0, 0, 0], ["Zr", "4j", 0.5, 0, 0.2913], ["Ru", "2c", 0.5, 0.5, 0]]}}, "notes_on_the_results": {"notes": ["No lower state came from starting with parallel or opposed spins."]}, "run_times": {"relaxation_and_ground_state": ["The learned potential PET-MAD, first guess at the structure, which DFT may not use (4 atoms): 12 s on 4 vCPUs (AMD EPYC).", "r²SCAN single point, 9 runs: from 6 s (4 atoms, 432 k-points, light settings) to 19 s (8 atoms, 216 k-points, spin-polarised, light settings) on 4 vCPUs (AMD EPYC), summing to 96 s.", "r²SCAN single point, 2 runs (8 atoms, spin-polarised, light settings): 8 s (216 k-points) and 9 s (240 k-points) on 16 vCPUs (AMD EPYC).", "r²SCAN relaxation (4 atoms, 432 k-points, 5 steps): 19 s on 4 vCPUs (AMD EPYC).", "r²SCAN relaxation (4 atoms, 2,560 k-points, 5 steps): 12 s on 16 vCPUs (AMD EPYC).", "r²SCAN single point with band energies (4 atoms, 480 k-points, bands at 408 k-points): 13 s on 4 vCPUs (AMD EPYC).", "Together these used 17 vCPU-minutes."]}}